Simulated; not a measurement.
{"formula": "Ti(SeO3)2", "space_group": "P2_1/c", "property": "Seebeck coefficient against doping and temperature", "of": {"carriers": "electrons"}, "method": {"name": "Boltzmann equation at a constant relaxation time, on r²SCAN's bands with spin–orbit coupling", "program": "The DFT code and BoltzTraP2 26.3.1", "known_error": "In our only tests with gaps over 1 eV in r²SCAN, on three oxides and TiCoSb, whose gaps reach 2.2 eV, it fell short of all 14 measured coefficients, typically by a third. Our checks add no k-points between the lines that a note describes, so a value can occasionally be off by several times what they show, above all where many bands cross near an edge, as in a supercell."}, "notes": ["Each mass is that of one parabolic band with as many electrons and the same conductivity or Seebeck coefficient.", "The values without an axis are for grains of all orientations side by side. In so low a symmetry the axes are the conductivity's principal ones, which are found anew at each doping and temperature.", "While one sign of carrier conducts, the coefficient depends on how the relaxation time changes with energy, and not on its length. The second set of values has scattering in proportion to the density of states, which in doped crystals missed measurements by more, nearly always falling short, and sometimes had the wrong sign.", "Doping only moves the Fermi level in the static crystal's bands, which is crude at 10²¹ per cm³. Phonon drag and polarons are left out, and whether the crystal can be so doped or so heated isn't calculated.", "The remaining notes are on the crystal's structure and ground state.", "The gap in r²SCAN is typically 20 to 30% too narrow, by our tests."], "caution": "Some of these results are doubtful; see the notes after them.", "structure": {"cell": {"a": 4.772, "b": 8.333, "c": 6.846, "beta": 110.92}, "sites": [["Ti", "2a", 0, 0, 0], ["Se", "4e", 0.3655, 0.1419, 0.6786], ["O", "4e", 0.1003, 0.053, 0.7526], ["O", "4e", 0.26, 0.1615, 0.1715], ["O", "4e", 0.3342, 0.6538, 0.5931]], "relaxed_in": "r²SCAN", "starting_structure": "a measured one from the Crystallography Open Database"}, "values": {"net_doping_per_cm3": [1e+18, 1e+19, 1e+20, 1e+21], "seebeck_coefficient_microvolt_per_K": {"300 K": [-673, -476, -287, -124], "600 K": [-764, -566, -368, -176], "900 K": [-797, -599, -400, -202]}, "seebeck_coefficient_with_scattering_by_density_of_states_microvolt_per_K": {"300 K": [-557, -360, -178, -74], "600 K": [-690, -492, -297, -126], "900 K": [-747, -549, -351, -162]}, "seebeck_coefficient_by_axis_microvolt_per_K": {"best conducting": {"300 K": [-686, -488, -298, -131], "600 K": [-770, -572, -374, -180], "900 K": [-799, -601, -402, -203]}, "second": {"300 K": [-664, -467, -279, -121], "600 K": [-759, -561, -364, -172], "900 K": [-795, -596, -398, -201]}, "third": {"300 K": [-658, -460, -270, -108], "600 K": [-753, -554, -357, -168], "900 K": [-796, -597, -399, -204]}}, "conductivity_over_relaxation_time_1e18_per_ohm_m_s": {"300 K": [0.013, 0.13, 1.3, 11], "600 K": [0.0099, 0.099, 0.98, 8.9], "900 K": [0.0076, 0.076, 0.76, 7.0]}, "conductivity_over_relaxation_time_by_axis_1e18_per_ohm_m_s": {"best conducting": {"300 K": [0.019, 0.19, 1.8, 16], "600 K": [0.015, 0.15, 1.5, 14], "900 K": [0.012, 0.12, 1.2, 11]}, "second": {"300 K": [0.016, 0.16, 1.5, 12], "600 K": [0.011, 0.11, 1.1, 9.7], "900 K": [0.0084, 0.083, 0.83, 7.5]}, "third": {"300 K": [0.006, 0.06, 0.57, 4.3], "600 K": [0.0039, 0.039, 0.38, 3.3], "900 K": [0.0029, 0.029, 0.29, 2.6]}}, "fermi_level_above_the_conduction_band_bottom_eV": {"300 K": [-0.12, -0.06, 0.0, 0.08], "600 K": [-0.33, -0.21, -0.09, 0.05], "900 K": [-0.55, -0.38, -0.2, 0.0]}, "conductivity_mass_in_electron_masses": {"300 K": [2.1, 2.1, 2.2, 2.6], "600 K": [2.8, 2.8, 2.9, 3.2], "900 K": [3.7, 3.7, 3.7, 4.0]}, "seebeck_mass_in_electron_masses": {"300 K": [4.0, 4.1, 4.2, 4.7], "600 K": [4.1, 4.1, 4.1, 3.9], "900 K": [3.5, 3.5, 3.5, 3.3]}, "highest_power_factor_over_relaxation_time_1e10_W_per_m_K2_s": {"300 K": 17, "600 K": 27, "900 K": 29}, "doping_at_that_power_factor_per_cm3": {"300 K": 7e+20, "600 K": 9e+20, "900 K": 1e+21}, "seebeck_coefficient_at_that_power_factor_microvolt_per_K": {"300 K": -150, "600 K": -182, "900 K": -202}, "gap_of_these_bands_eV": 2.91}, "ground_state": {"method": "r²SCAN", "program": "dft", "energy_above_hull_meV_per_atom": 0, "magnetic_order": "none"}, "notes_on_the_results": {"notes": ["The bands have a gap of 2.91 eV, against a gap of 2.93 eV without spin–orbit coupling.", "Within 0.3 eV of their bottom, the conduction bands have minima at the zone-boundary point k = (0.5, 0.5, −0.5) (one valley), at Γ (one valley, 0.02 eV higher), at the zone-boundary point k = (0.5, 0.5, −0.5) (one valley, 0.04 eV higher), at the zone-boundary point k = (0.5, 0, 0) (one valley, 0.06 eV higher) and further off at other points. Here k is in the reciprocal axes of the conventional cell. Valleys with a barrier of under 15 meV between them count as one. Where two bands cross, the interpolation can make the crossing look like a valley.", "The sums count the calculated bands' states within 1.2 eV of the band edges, with BoltzTraP2's limit on the Fermi function's argument (fd._FD_XMAX) set to 60. For the second set, our script finds the mean squared velocity at each energy in bins of 0.005 meV, on up to eight randomly shifted k-meshes.", "BoltzTraP2 interpolated the bands from 709 k-points that symmetry leaves distinct, and misses further points near the edges by about 1 meV. The crystal's lattice planes lie up to 8.3 Å apart, so each k-point near a band edge was put on a line of 16 across the zone, at right angles to those planes. As a check, the sums were repeated with lines of half as many, and with a Fourier series that is smoother from one line to the next, each time with other random shifts. That changes the given tables of Seebeck coefficients and conductivities by 1% or less, with a coefficient's size taken as at least 86 μV/K and at most 500.", "The highest power factor is sought among the dopings of 10¹⁷ to 10²¹ per cm³ that give the coefficient the carriers' own sign, and leave the Fermi level within 0.5 eV of the gap. At 900 K it is still rising at one of those limits."]}, "run_times": {"this_property": ["r²SCAN+SOC single point with band energies, 6 runs (18 atoms, 40 k-points): from 12 s (bands at 5 k-points) to 1.8 min (bands at 225 k-points) on 16 vCPUs, summing to 5.2 min.", "BoltzTraP2, band interpolation and Boltzmann transport, 3 runs (18 atoms, 18 bands): from 26 s (709 irreducible k-points) to 40 s (375 irreducible k-points) on 4 vCPUs (Intel Xeon), summing to 93 s.", "BoltzTraP2, band interpolation and search for valleys (18 atoms, 18 bands, 265 irreducible k-points): 3 s on 4 vCPUs (AMD EPYC).", "Together these used 89 vCPU-minutes."]}}